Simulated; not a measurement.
{"formula": "Ba6BiP3", "space_group": "P2_1/m", "property": "spin–orbit splittings at the band edges", "method": {"name": "r²SCAN with spin–orbit coupling", "program": "dft", "known_error": "In our tests on 11 semiconductors with no atom heavier than tellurium, r²SCAN's split-off energies were typically 5% under the measured ones (in Carrier and Wei, arXiv:cond-mat/0403409), while its gaps are usually too narrow, and its spin splittings have had only one test against measurement (Sakano et al., arXiv:1205.3005)."}, "notes": ["The bands, and so the gap, were made self-consistent with spin–orbit coupling, with no atom moved.", "The crystal has an inversion, which with time reversal keeps every level twofold, so no band's spins are split.", "The remaining notes are on the crystal's structure and ground state.", "Without spin–orbit coupling, the gap in r²SCAN+rVV10 of a compound of Pb, Bi or Po can be far wider than the real one, as it is in PbTe and Bi₂Te₃.", "With spin–orbit coupling a gap in r²SCAN+rVV10 is usually too narrow, so it needn't be nearer the real one than the gap without."], "structure": {"cell": {"a": 12.933, "b": 4.862, "c": 13.396, "beta": 107.54}, "sites": [["Ba", "2e", 0.0304, 0.25, 0.3985], ["Ba", "2e", 0.1053, 0.25, 0.9461], ["Ba", "2e", 0.377, 0.25, 0.5454], ["Ba", "2e", 0.5799, 0.25, 0.9125], ["Ba", "2e", 0.7031, 0.25, 0.2414], ["Ba", "2e", 0.7829, 0.25, 0.7282], ["Bi", "2e", 0.4377, 0.25, 0.2985], ["P", "2e", 0.0415, 0.25, 0.1688], ["P", "2e", 0.3374, 0.25, 0.911], ["P", "2e", 0.8169, 0.25, 0.4945]], "relaxed_in": "r²SCAN+rVV10", "starting_structure": "a calculated one from the Alexandria database"}, "values": {"r²SCAN_gap_without_the_coupling_eV": 0.72, "r²SCAN_gap_with_the_coupling_eV": 0.56, "valence_top_at": "Γ", "conduction_bottom_at": "Γ", "valence_spin_splitting_meV": 0, "valence_spin_splitting_coefficient_α_eV_Å": 0, "conduction_spin_splitting_meV": 0, "conduction_spin_splitting_coefficient_α_eV_Å": 0}, "ground_state": {"method": "r²SCAN+rVV10", "program": "dft", "energy_above_hull_meV_per_atom": 18, "magnetic_order": "none"}, "notes_on_the_results": {"notes": ["Without the coupling, neither edge is a threefold level that lies clear of the other bands, so no split-off energy is given."]}, "run_times": {"this_property": ["r²SCAN single point (20 atoms, 16 k-points): 22 s on 4 vCPUs (AMD EPYC).", "r²SCAN single point (20 atoms, 48 k-points): 14 s on 16 vCPUs (AMD EPYC).", "r²SCAN single point with band energies, 2 runs (20 atoms, 36 k-points): 16 s (bands at 5 k-points) and 29 s (bands at 71 k-points) on 16 vCPUs (AMD EPYC).", "r²SCAN+SOC single point with band energies (20 atoms, 24 k-points, with a search for the band edges over many further k-points): 52 s on 16 vCPUs (AMD EPYC).", "Together these used 31 vCPU-minutes."]}}